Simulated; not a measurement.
{"formula": "BaTiO3", "space_group": "Amm2", "property": "core-level binding energy in X-ray photoemission", "of": {"line": "O 1s"}, "method": {"name": "HSE06 without the valence electrons' spin–orbit coupling, with a core electron taken out of one atom in a supercell of 80 atoms, and the valence electrons relaxed (ΔSCF)", "program": "dft", "known_error": "In our tests without moments, this calculation in HSE06 missed 25 measured lines of B to Ti by 0.45 eV on average, mostly on the low side."}, "notes": ["The hole leaves the supercell charged. The DFT code adds 0.39 eV for its periodic images, with the electrons' permittivity of 4.9 to 5.6 that it gives in r²SCAN.", "Counted from the valence band's top, an energy tells as much of that top as of the atom's charge, and a spectrum that is counted from the Fermi level would lie higher.", "The sites of O are numbered as the structure lists them, and a value without a site is the mean over its atoms.", "The energies are the calculation's own, with no measured line to set their scale. In the supercell, the DFT code's search for a lower state of the electrons was off. Satellites, vibrations and surfaces are left out.", "The remaining notes are on the crystal's structure and ground state.", "The gap in r²SCAN is typically 20 to 30% too narrow, by our tests."], "structure": {"cell": {"a": 3.963, "b": 5.716, "c": 5.749}, "sites": [["Ba", "2a", 0, 0, 0], ["Ti", "2b", 0.5, 0, 0.4844], ["O", "2a", 0, 0, 0.5181], ["O", "4e", 0.5, 0.243, 0.2713]], "relaxed_in": "r²SCAN", "starting_structure": "a measured one from the Crystallography Open Database"}, "values": {"binding_energy_from_the_valence_band_top_eV": 526.25, "binding_energy_from_the_valence_band_top_by_site_eV": {"O1": 526.15, "O2": 526.3}, "counted_from": "the valence band's top"}, "ground_state": {"method": "r²SCAN", "program": "dft", "energy_above_hull_meV_per_atom": 0, "magnetic_order": "none"}, "notes_on_the_results": {"notes": ["The same calculation in plain r²SCAN gives a mean of 527.60 eV. Part of that difference is the core's own, and alike in all of the element's crystals."]}, "run_times": {"this_property": ["HSE06 single point (5 atoms, 64 k-points): 7 s on 16 vCPUs (AMD EPYC).", "r²SCAN DFPT permittivity and Born charges with their ground state (5 atoms, 250 k-points, further k-points of its own for the field's response): 21 s on 4 vCPUs (AMD EPYC).", "pydefect, image-charge correction: 1 s on 4 vCPUs (AMD EPYC).", "HSE06 ΔSCF core-level binding energy from a ground state and a spin-polarised core-hole run, 2 runs (80 atoms, 4 k-points): 15 to 19 min each on 32 vCPUs (AMD EPYC).", "r²SCAN single point (5 atoms, 64 k-points): 4 s on 4 vCPUs (AMD EPYC).", "r²SCAN ΔSCF core-level binding energy from a ground state and a spin-polarised core-hole run, 2 runs (80 atoms, 4 k-points): 73 to 79 s each on 16 vCPUs (AMD EPYC).", "Together these used 19 vCPU-hours."]}}